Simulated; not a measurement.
{"formula": "SrCeInCl6", "space_group": "P-31c", "property": "magnetic ground state among collinear orders", "method": {"name": "r²SCAN+U (U = 1 eV on Ce)", "program": "dft", "known_error": "On oxides and halides of Ce and uranium we have tested it on only two measured magnets, which are too few to give its error."}, "notes": ["The moments are spins alone, and a site's is that within a sphere whose radius is about 0.4 of its atom's shortest bond.", "The electrons with a U may settle in several states, and this is the lowest that a search found in this cell. The moment on Ce is the spin alone, without the orbital moment, which opposes the spin and is usually larger.", "In our tests on UO₂, CeO₂ and CeF₃, the gap in r²SCAN+U was about 1 to 3 eV too narrow (against the measured gaps in Chen and Kaltsoyannis, J. Phys. Chem. C 126, 11426, 2022; Lukens et al., Chemical Science, 2023; and Itoh et al., Journal of Luminescence, 2009)."], "caution": "Some of these results are doubtful; see the notes after them.", "values": {"magnetic_order": "ferromagnetic", "kind_of_order_is_decided_in_this_method": false, "net_moment_μB_per_formula_unit": 1.0, "magnetisation_T": 0.037, "site_moments_μB": {"Ce": 0.99}}, "structure": {"cell": {"a": 7.497, "c": 12.889}, "sites": [["Sr", "2c", "1/3", "2/3", 0.25], ["Ce", "2d", "2/3", "1/3", 0.25], ["In", "2b", 0, 0, 0], ["Cl", "12i", 0.0125, 0.3703, 0.6316]], "relaxed_in": "r²SCAN+U (U = 1 eV on Ce)", "starting_structure": "a calculated one from the Alexandria database"}, "ground_state": {"method": "r²SCAN+U", "program": "dft", "energy_above_hull_meV_per_atom": 61}, "notes_on_the_results": {"notes": ["The magnetic order is undecided, since the lowest states are too close to rank with confidence. One of them has opposed spins and no net moment, and the values are for another. The spins lie 7.5 Å or more apart and hardly couple, so they would be paramagnetic at all but the lowest temperatures.", "This is the lowest state found from seven collinear starts. With the full k-points, and relaxed only where that promised a gain, the best other state, in which the share of Ce–Ce pairs that are opposed is none at 7.50 Å and all at 7.76 Å, lies within 0.1 meV per Ce of it."]}}